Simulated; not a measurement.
{"formula": "Ba2Pd2As", "space_group": "C2/m", "property": "optical response and colour of a metal", "method": {"name": "r²SCAN+rVV10", "program": "dft", "known_error": "In our tests on 21 metals, its reflectance near 633 nm missed the measured one by 4 percentage points in the median, but by 19 to 28 in copper, TiN and AuAl₂, and in an earlier test by 38 in VN."}, "notes": ["The spectrum is that of independent particles, without local fields or spin–orbit coupling. The free electrons' damping isn't calculated, but taken as 0.1 eV. The transitions between bands are smeared by 0.1 eV, and their lifetimes, which would smooth peaks and dips, are left out.", "A reflectance is a flat surface's at normal incidence, and the colour is that of its mirror reflection in daylight. They and ε are means over polarisations. The film is free-standing and has that mean ε, and the sunlight is AM1.5G. The sphere is far smaller than the wavelength, and a value for a range is a mean over photon energy.", "The lowest plasmon is taken as the first energy at which ε₁ rises through zero with an ε₂ under 2, or under 5 if that zero is sharp. The strongest peak of energy loss can lie far higher. Over 8 eV ε₁ often grazes zero, so the plasmon can be many eV wide, and another zero could have counted. Its energy hasn't been tested against measurement."], "structure": {"cell": {"a": 11.519, "b": 4.547, "c": 11.794, "beta": 113.77}, "sites": [["Ba", "4i", 0.1014, 0, 0.3926], ["Ba", "4i", 0.2953, 0, 0.865], ["Pd", "4i", 0.0337, 0, 0.9017], ["Pd", "4i", 0.4114, 0, 0.3802], ["As", "4i", 0.4377, 0, 0.1751]], "relaxed_in": "r²SCAN+rVV10", "starting_structure": "a calculated one from the Alexandria database"}, "values": {"unscreened_plasma_energy_of_free_electrons_eV": 2.01, "least_unscreened_plasma_energy_over_polarisations_eV": 0.83, "polarisation_of_plasmon_and_onset": "in the direction in which the crystal conducts best", "lowest_plasmon_eV": 9.81, "interband_onset_eV": null, "reflectance_percent": {"450 nm": 40, "550 nm": 41, "633 nm": 39, "650 nm": 39}, "permittivity_at_633_nm": {"ε1": 5.5, "ε2": 9.9}, "interband_ε2": {"0.5 eV": 27, "0.75 eV": 16, "1 eV": 16, "1.25 eV": 12, "1.5 eV": 11, "2 eV": 9.8, "3 eV": 8.2, "5 eV": 4.6}, "colour_CIELAB": {"L*": 70, "a*": -2, "b*": 1, "C*": 2}, "sunlight_absorbed_by_an_opaque_piece_percent": 57, "daylight_through_a_10_nm_film_percent": 38, "width_of_hyperbolic_range_eV": 0.0, "absorption_of_a_small_sphere_in_water_um2_per_um3": {"400 to 700 nm": 20, "700 to 1350 nm": 7.3}, "mean_interband_ε2_from_800_to_2500_nm": 15}, "ground_state": {"method": "r²SCAN+rVV10", "program": "dft", "energy_above_hull_meV_per_atom": 144, "magnetic_order": "none"}, "notes_on_the_results": {"notes": ["The free electrons' plasma energy is 2.01 eV (2.6 along b, 2.2 at 6° from c and 0.8 nearly perpendicular to the bc plane). The plasmon is given for light polarised in the direction in which the crystal conducts best. That polarisation's ε₁ first rises through zero at 0.90 eV, but with an ε₂ of 13 that is too damped to count as a plasmon. The lowest zero that is sharp, or has little loss, is the plasmon at 9.81 eV.", "Up to 8 eV, the mean ε₂ of the transitions between bands has a local peak of 12 at 2.5 eV. For light polarised in the direction in which the crystal conducts best, the ε₂ of the transitions between bands is already over 1 at 0.3 eV, the lowest energy that is looked at, so no onset is given. A clear window, in which it stays under 1 just above the plasmon, is looked for only where the plasmon lies under 5 eV.", "At 633 nm, by axis, ε is −1.4 + 11i along c, 7.2 + 10i along b and 11 + 8.7i perpendicular to the bc plane. Depending on the polarisation, the reflectance runs from 36 to 46%, a contrast of 10 points.", "The absorption of a small sphere of it in water has no strong, clear peak between 0.5 and 5 eV, but rises to 91 μm² per μm³ by 5 eV. The sphere's plasmon needs ε₁ near −3.5 and a small ε₂.", "From 0.3 eV, the lowest energy that is looked at, to 2.90 eV, ε₁ is negative for one polarisation and positive for another, and that is the widest of several such stretches. But to count as hyperbolic it has to be larger in size than ε₂ in both, and no such range is 0.05 eV wide. Within that stretch it comes nearest at 0.48 eV, where ε is −33 + 51i at 7° from c and 14 + 12i nearly perpendicular to the bc plane."]}, "run_times": {"this_property": ["r²SCAN+rVV10 single point with independent-particle optics (10 atoms, 240 k-points, 189 bands, k·p interpolation between the k-points): 57 s on 16 vCPUs (AMD EPYC)."]}}